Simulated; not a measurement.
{"title": "Selective deposition: binding and first reactions of Ni(dmap)₂ [bis(1-dimethylamino-2-propoxo)nickel] on bare Cu(111)", "notation": "A star marks what is bound to the surface. dmap is 1-dimethylamino-2-propoxo.", "series": [{"series": "Selective deposition: Ni(dmap)₂ [bis(1-dimethylamino-2-propoxo)nickel] on each surface", "what_changes": "the surface"}, {"series": "Selective deposition: each precursor on bare Cu(111)", "what_changes": "the precursor"}], "method": {"slab": "The slab was cut from the bulk crystal, with 4 atomic layers. The lowest 2 are held at the bulk's places. Its pattern was then repeated in a wider cell. For this record DFT relaxed all but the 54 held atoms of the slab's 108 (Cu₁₀₈), in a periodic cell of 13.08 by 13.08 Å at 120° (1.48 nm²) that is 30 Å high.", "dft": "Plane-wave PAW DFT, with a cutoff of 540 eV (around which the plane waves fade out), a 3×3 mesh of k-points shifted from Γ by 0.5 and 0.5 of a step, Gaussian smearing of 0.2 eV and a dipole correction. Each gas is one molecule in a box, at the same cutoff. Structures were converged on r²SCAN+rVV10's own forces, to 0.03 eV/Å unless a doubt says otherwise, by our optimiser, in which a learned potential only chooses the next point. Each energy is then a single point with a search for lower electronic states, magnetic ones included. The values in optB88-vdW, rev-vdW-DF2 and RPBE are such single points on r²SCAN+rVV10's structures, and not those methods' own minima or saddles. RPBE has no dispersion term, so can put a state that dispersion binds, as it does a large adsorbed molecule, far too high.", "search_for_poses": "Poses of the whole molecule were proposed by the learned potential PET-MAD-S 1.6.0 and another learned potential, from 240 starts and by brief heating. DFT relaxed 7 of the lowest. The bound state is the lowest that stayed whole, of those and of the reactions' own starts, and a lower one may exist.", "search_for_reactions": "The sorts of reaction were chosen by rule, from the molecule's groups and the face's sites. Each was searched with the potential PET-MAD (PET-MAD-S 1.6, learned from r²SCAN without spin), with D3(BJ) added, from many docked starts at a few sites of each kind and from the lowest poses, by climbing from half-made bonds and by driving them. DFT followed the likeliest paths of the likeliest sorts, going by their tops and by how firmly their products are held. A product is its own path's, and a lower one may lie at another site. A saddle has a negative curvature in DFT, and was followed down on both sides. No barrier was searched for between the gas, the bound state and a path's own start. A lower path, or another reaction altogether, may exist.", "warnings": "The optimiser's points go through the program's interface for dynamics, which can warn of a trajectory's energy whenever the search jumps to an unrelated structure. A real change of electronic state at a given structure shows against its single point, and is then listed as a doubt.", "states": "All of these are r²SCAN+rVV10's, unless a key names another method. An atom's number is its place in the cell, and a bonded neighbour is any atom within about 1.3 times the sum of the covalent radii, which at a saddle can be a mere contact. Energies count from the surface before the step, with any arriving gas far away. An imaginary wavenumber is from DFT's curvature along a direction that the optimiser's model gave, so its size is a lower limit. Atoms' moments are Hirshfeld's. Where a molecule has no bound empty level, its LUMO is a state of its box. A d band's centre is taken from 10 eV below the Fermi level to 5 eV above. The dipole is the whole cell's, and is positive where its positive end is on top. Lists of vibrations hold the other atoms still, and so can give a smaller imaginary one. Positions are those of the molecule and the atoms that hold it, with the vacuum along +z."}, "known_errors": ["This method's transition states missed our check against measurements: r²SCAN+rVV10 put 18 of 19, mostly of small molecules on silicon and metals, lower against the gas than experiments do, and was off by 0.38 eV on average (76% of their mean size, or 3.7 decades in a rate at 250 °C), and rev-vdW-DF2 by 0.30 eV (59%). A second check judged r²SCAN+rVV10's mean errors by pass marks that we fixed beforehand. Its measurements are mostly of small molecules, and its desorptions mostly of weakly bound ones, near 200 K. The 55 free-energy barriers to desorption from metals were 22% off, mostly too high, which passes, but is no better than guessing one value for all (rev-vdW-DF2 was 30% off, mostly too low, and misses). Without Au and Ag r²SCAN+rVV10's error is 32%, which would miss. The 31 on bare oxides and graphite were 18% off, which passes (rev-vdW-DF2 was 29% off, and misses). The 20 prefactors of desorption were 1.5 decades off, mostly too high, which only just passes, but is no better than guessing one value for all. The 16 free-energy barriers to a first reaction on metals were 26% off, mostly too low, which misses (rev-vdW-DF2 was 26% off, mostly too low, and misses). The 14 free-energy barriers to a layer's decomposition on metals were 51% off, mostly too high, which misses, and is no better than guessing one value for all (rev-vdW-DF2 was 50% off, and misses). The worst was four times too high, in a perfect layer that left its fragments no free site, and 3 more layers gave no value. The 10 chances that a precursor reacts at a collision were 4.2 decades off, too high in 8, which misses, and is no better than guessing one value for all (rev-vdW-DF2 was 4.0 decades off, too high in 8, and misses). About half of those references are our estimates from the dose that saturates a face, whereas the calculation is for its best site. The 12 chances that H₂ or CH₄ reacts at a collision with a metal were 1.6 decades off, too high in 12, which passes (rev-vdW-DF2 was 1.0 decades off, too high in 10, and passes). The 43 full layers' densities were 27% off, which misses. On metals the outcome was right for 42 of 43 molecules that react on heating, and 18 of 27 that leave whole, which misses. Another 5 of its slowest cases hadn't ended. No rate was checked for a precursor of Mo, Ru or Hf, on a native oxide, or for any precursor on a layer.", "In r²SCAN+rVV10, 39 bound states moved by 0.02 eV on average (1% of the binding), and by 0.2 eV at most. The tops of 34 fastest reactions moved by 0.11 eV (11% of the barrier): four were lower by 0.1 to 0.5 eV, and three were higher, the worst by 0.8 and 1.2 eV. Once a slower reaction's top fell by 0.5 eV, which made it the fastest. Both searches share their potentials and their rules for sites, so they can miss the same path.", "Outside the rates, energies are electronic ones, extrapolated to no smearing, with no zero-point, thermal or entropy terms and no spin–orbit coupling. They hold for this slab and coverage, and the slab's size wasn't varied for this case.", "The face is one ideal slab, without steps, defects or impurities other than any that its description names, and it carries one such molecule in each cell.", "These are calculated steps on ideal slabs, and no forecast of whether or where a film grows, even where the methods agree. A rule that we built on such steps called 22 of 50 published cases of selective deposition rightly (44%), where always saying “no selectivity” gets 25."], "doubts": ["Some of these results are doubtful; see the notes after them."], "binding": {"value": {"quantity": "adsorption energy, which is negative where it binds. With its sign turned it's the barrier to desorption, if none lies in the way of adsorption", "eV": {"r²SCAN+rVV10": -2.16, "optB88-vdW": -1.63, "rev-vdW-DF2": -1.36, "RPBE": 0.89}, "agreement": "The slab's 3 methods with dispersion agree on the sign, and span 0.80 eV, or 37% of r²SCAN+rVV10's value. RPBE, without dispersion, has the opposite sign to r²SCAN+rVV10."}, "relaxed_poses_above_the_lowest_in_r²SCAN+rVV10_eV": "0.00, 0.00, 0.16, 0.16, 0.17, 0.21, 0.78. These are the relaxations' own energies, before any search for a lower magnetic state.", "held_by": "2 bonds between its O and the face's Cu and 2 bonds between its Ni and the face's Cu", "shortest_distances_Å": {"its O to the face's Cu": 2.04, "its Ni to the face's Cu": 2.64}, "its_most_stretched_bond": "Ni–N, by 14%", "states": {"the surface alone": {"bonded_neighbours_Å": {"Cu87": "9 Cu at 2.50 to 2.52", "Cu93": "9 Cu at 2.50 to 2.52"}, "bader_charges_e": {"Cu87": -0.03, "Cu93": -0.03}, "work_function_eV": 4.94, "d_band_centres_from_the_fermi_level_eV": {"Cu87": -2.64, "Cu93": -2.64}, "dipole_e_Å": 0.01}, "the free molecule": {"bonded_neighbours_Å": {"Ni109": "O129 1.83, O110 1.83, N114 1.92, N133 1.92", "O110": "C111 1.39, Ni109 1.83", "O129": "C130 1.39, Ni109 1.83"}, "bader_charges_e": {"Ni109": 0.94, "O110": -1.13, "O129": -1.13}, "homo_lumo_gap_eV": {"r²SCAN+rVV10": 2.04}}, "the bound molecule": {"bonded_neighbours_Å": {"Cu87": "O110 2.04, 9 Cu at 2.53 to 2.66", "Cu93": "O129 2.04, 9 Cu at 2.53 to 2.65", "Ni109": "O110 1.93, O129 1.93, N133 2.18, N114 2.18, Cu92 2.64, Cu88 2.65", "O110": "C111 1.41, Ni109 1.93, Cu87 2.04", "O129": "C130 1.41, Ni109 1.93, Cu93 2.04"}, "bader_charges_e": {"Cu87": 0.22, "Cu93": 0.22, "Ni109": 0.98, "O110": -1.13, "O129": -1.13, "sum over the atoms from the gas": -0.16}, "moments_muB": {"cell": 1.47, "Cu87": 0.0, "Cu93": 0.0, "Ni109": 1.35, "O110": 0.02, "O129": 0.02}, "work_function_eV": 3.22, "dipole_e_Å": 1.42}}, "vibrations": {"method": "r²SCAN+rVV10, harmonic, with imaginary wavenumbers written as negative", "moving_atoms": "C10H24N2NiO2", "zero_point_energy_less_the_reactants_eV": -0.08, "wavenumbers_per_cm": [3149, 3139, 3088, 3088, 3086, 3085, 3084, 3083, 3078, 3077, 3053, 3052, 3032, 3032, 2979, 2978, 2977, 2975, 2966, 2965, 2952, 2952, 2752, 2749, 1509, 1499, 1496, 1488, 1479, 1476, 1467, 1466, 1462, 1459, 1457, 1457, 1454, 1451, 1445, 1441, 1416, 1410, 1384, 1384, 1372, 1372, 1347, 1346, 1317, 1317, 1289, 1288, 1268, 1267, 1200, 1196, 1180, 1179, 1135, 1135, 1106, 1103, 1091, 1091, 1077, 1076, 1036, 1034, 1020, 1019, 934, 932, 921, 920, 858, 856, 845, 842, 597, 586, 531, 520, 509, 504, 470, 466, 425, 420, 393, 368, 340, 329, 296, 281, 275, 269, 259, 233, 227, 217, 209, 200, 181, 181, 180, 168, 158, 138, 114, 105, 102, 86, 85, 46, 33, 33, 29]}, "positions_Å": "Cu87 2.90 2.51 12.36; Cu88 5.08 3.78 12.11; Cu92 5.08 1.25 12.11; Cu93 7.26 2.52 12.36; Ni109 5.08 2.51 14.43; O110 3.16 2.71 14.37; C111 2.68 3.87 15.03; C112 1.25 3.67 15.47; C113 3.58 4.20 16.22; N114 5.00 4.18 15.84; C115 5.35 5.42 15.12; C116 5.88 4.13 17.01; H117 2.70 4.73 14.33; H118 1.17 2.83 16.16; H119 0.85 4.57 15.94; H120 0.62 3.45 14.60; H121 3.43 3.43 16.99; H122 3.30 5.17 16.65; H123 4.68 5.57 14.27; H124 6.37 5.36 14.76; H125 5.25 6.29 15.79; H126 5.62 3.29 17.65; H127 6.91 4.03 16.68; H128 5.78 5.05 17.61; O129 7.00 2.32 14.37; C130 7.48 1.17 15.03; C131 8.92 1.37 15.47; C132 6.59 0.84 16.22; N133 5.16 0.84 15.83; C134 4.29 0.89 17.00; C135 4.83 -0.40 15.12; H136 7.47 0.30 14.33; H137 9.55 1.60 14.61; H138 9.32 0.47 15.95; H139 8.99 2.21 16.17; H140 6.87 -0.13 16.65; H141 6.73 1.60 16.99; H142 3.25 0.99 16.66; H143 4.38 -0.02 17.60; H144 4.54 1.74 17.64; H145 3.80 -0.35 14.75; H146 5.50 -0.55 14.27; H147 4.93 -1.27 15.79"}, "reactions": [{"sort": "scission of one of its C–H bonds", "equation": "Ni(dmap)₂ → C₁₀H₂₃N₂NiO₂* + H*, by C–H scission", "reacting_bonds": {"where_the_path's_search_began": "at a C bonded to two C, one H and one O, over one Cu atom", "bonds_to_break": ["C111–H117"], "pairs_that_the_search_drew_together": ["H117–Cu82", "C111–Cu82"]}, "outcome": "One saddle was found on the path.", "doubts": ["Some of these results are doubtful; see the notes after them."], "values": [{"quantity": "barrier, from the bound molecule to the highest saddle", "eV": {"optB88-vdW": 0.8, "rev-vdW-DF2": 0.72, "RPBE": 0.63}}, {"quantity": "energy of the highest saddle, from the reactants apart", "eV": {"optB88-vdW": -0.83, "rev-vdW-DF2": -0.64, "RPBE": 1.52}}, {"quantity": "reaction energy with all the products on the surface, from the reactants apart", "eV": {"r²SCAN+rVV10": -1.57, "optB88-vdW": -1.08, "rev-vdW-DF2": -0.86, "RPBE": 1.13}, "agreement": "The slab's 3 methods with dispersion agree on the sign, and span 0.71 eV, or 45% of r²SCAN+rVV10's value. RPBE, without dispersion, has the opposite sign to r²SCAN+rVV10."}], "states": [{"state": "the path's start", "is": "a minimum", "energy_eV": -1.98, "lengths_Å": {"C111–H117": 1.11, "H117–Cu82": 2.88, "C111–Cu82": 2.96}, "bonded_neighbours_Å": {"Cu82": "O110 2.01, 9 Cu at 2.52 to 2.61", "C111": "H117 1.11, O110 1.42, C112 1.52, C113 1.53", "H117": "C111 1.11"}, "bader_charges_e": {"Cu82": 0.22, "C111": 0.57, "H117": -0.02, "sum over the atoms from the gas": -0.15}, "moments_muB": {"cell": 1.56, "Cu82": 0.0, "C111": 0.0, "H117": 0.0}, "work_function_eV": 3.23, "dipole_e_Å": 1.41, "other_bonds_since_the_reactants": "Cu82–O110, Cu100–Ni109, Cu101–O129 and Cu104–Ni109 formed"}, {"state": "the saddle", "is": "a saddle", "lengths_Å": {"H117–Cu82": 2.57, "C111–Cu82": 3.0}, "imaginary_wavenumber_per_cm": 589, "bonded_neighbours_Å": {"Cu82": "9 Cu at 2.47 to 2.61", "C111": "O110 1.29, C112 1.50, C113 1.52", "H117": "Cu99 1.72, Cu94 1.77"}, "bader_charges_e": {"Cu82": 0.16, "C111": 0.77, "H117": -0.26, "sum over the atoms from the gas": -0.32}, "moments_muB": {"cell": 0.51, "Cu82": 0.0, "C111": -0.01, "H117": 0.0}, "work_function_eV": 3.37, "dipole_e_Å": 1.29, "other_bonds_since_the_reactants": "Cu94–H117, Cu99–H117, Cu100–Ni109, Cu101–O129 and Cu104–Ni109 formed, and Ni109–N114 parted"}, {"state": "the path's end", "is": "a minimum", "energy_eV": -1.57, "lengths_Å": {"C111–H117": 3.03, "H117–Cu82": 3.09, "C111–Cu82": 3.37}, "bonded_neighbours_Å": {"Cu82": "9 Cu at 2.47 to 2.56", "C111": "O110 1.24, C112 1.48, C113 1.50", "H117": "Cu89 1.71, Cu99 1.72, Cu94 1.73"}, "bader_charges_e": {"Cu82": 0.03, "C111": 0.94, "H117": -0.32, "sum over the atoms from the gas": -0.08}, "moments_muB": {"cell": 1.37, "Cu82": -0.01, "C111": 0.0, "H117": 0.0}, "work_function_eV": 2.98, "dipole_e_Å": 1.61, "other_bonds_since_the_reactants": "Cu89–H117, Cu94–H117, Cu99–H117, Cu100–Ni109, Cu101–O129 and Cu104–Ni109 formed, and Ni109–N114 parted"}], "vibrations_at_its_top": {"method": "r²SCAN+rVV10, harmonic, with imaginary wavenumbers written as negative", "moving_atoms": "C10H24N2NiO2", "zero_point_energy_less_the_reactants_eV": -0.27, "wavenumbers_per_cm": [3148, 3118, 3104, 3099, 3095, 3092, 3086, 3066, 3066, 3060, 3054, 3047, 3039, 2992, 2983, 2976, 2965, 2963, 2959, 2925, 2916, 2909, 2905, 1506, 1497, 1489, 1486, 1483, 1477, 1475, 1470, 1467, 1466, 1463, 1461, 1459, 1454, 1441, 1426, 1420, 1418, 1397, 1389, 1382, 1376, 1371, 1346, 1328, 1313, 1287, 1270, 1269, 1236, 1207, 1187, 1180, 1159, 1142, 1110, 1108, 1103, 1095, 1073, 1052, 1033, 1033, 1030, 1021, 984, 940, 928, 927, 880, 865, 840, 806, 775, 675, 637, 580, 532, 504, 468, 439, 431, 425, 403, 385, 370, 327, 308, 292, 279, 277, 259, 253, 248, 234, 230, 223, 213, 191, 178, 160, 146, 138, 130, 109, 97, 89, 73, 69, 41, 36, 29, 22, -590]}, "notes_on_the_results": {"doubts": ["A lower electronic state turned up at the path's start and the path's end, and was relaxed there. The path itself was followed in a higher one.", "The single point of the saddle has a force of 0.21 eV/Å, where the run that made its structure had 0.01. That run had no spin, and the single point has moments."]}}, {"sort": "scission of its Ni–dmap bond", "equation": "Ni(dmap)₂ → Ni(dmap)* + dmap*", "reacting_bonds": {"where_the_path's_search_began": "with the molecule's Ni brought to a Cu atom bonded to nine Cu, and its O to a Cu atom bonded to nine Cu", "bonds_to_break": ["Ni109–O129", "Ni109–N133"], "pairs_that_the_search_drew_together": ["Ni109–Cu98", "O129–Cu102"]}, "outcome": "One saddle was found on the path. The product has a lower form, which a learned potential found and DFT relaxed, and the way to it wasn't calculated. The reaction energy is that form's.", "doubts": ["Some of these results are doubtful; see the notes after them."], "values": [{"quantity": "barrier, from the bound molecule to the highest saddle", "eV": {"optB88-vdW": 0.43, "rev-vdW-DF2": 0.41, "RPBE": 0.68}}, {"quantity": "energy of the highest saddle, from the reactants apart", "eV": {"optB88-vdW": -1.2, "rev-vdW-DF2": -0.95, "RPBE": 1.58}}, {"quantity": "reaction energy with all the products on the surface, from the reactants apart", "eV": {"r²SCAN+rVV10": -2.28, "optB88-vdW": -1.69, "rev-vdW-DF2": -1.46, "RPBE": 0.86}, "agreement": "The slab's 3 methods with dispersion agree on the sign, and span 0.82 eV, or 36% of r²SCAN+rVV10's value. RPBE, without dispersion, has the opposite sign to r²SCAN+rVV10."}], "states": [{"state": "the saddle", "is": "a saddle", "lengths_Å": {"Ni109–O129": 2.45, "Ni109–N133": 4.21, "Ni109–Cu98": 2.32, "O129–Cu102": 2.08}, "imaginary_wavenumber_per_cm": 146, "bonded_neighbours_Å": {"Cu98": "Ni109 2.32, 9 Cu at 2.39 to 2.68", "Cu102": "O129 2.08, 9 Cu at 2.44 to 2.67, Ni109 2.52", "Ni109": "O110 1.98, N114 2.08, Cu98 2.32, Cu102 2.52, Cu103 2.56", "O129": "C130 1.42, Cu102 2.08, Cu97 2.14", "N133": "C135 1.47, C134 1.47, C132 1.48, Cu105 2.27"}, "bader_charges_e": {"Cu98": -0.07, "Cu102": 0.14, "Ni109": 0.59, "O129": -1.16, "N133": -1.02, "sum over the atoms from the gas": -0.6}, "moments_muB": {"cell": 1.03, "Cu98": -0.01, "Cu102": 0.0, "Ni109": 0.98, "O129": 0.01, "N133": 0.0}, "work_function_eV": 3.1, "dipole_e_Å": 1.52, "other_bonds_since_the_reactants": "Cu83–O110, Cu97–O129, Cu103–Ni109 and Cu105–N133 formed"}, {"state": "the settled product", "bonded_neighbours_Å": {"Cu98": "9 Cu at 2.47 to 2.59, Ni109 2.64", "Cu102": "O129 2.00, 9 Cu at 2.41 to 2.72", "Ni109": "O110 1.92, N114 2.01, Cu83 2.29, Cu103 2.37, Cu98 2.64", "O129": "C130 1.42, Cu101 1.99, Cu102 2.00, Cu97 2.05", "N133": "C135 1.47, C134 1.47, C132 1.48, Cu105 2.28"}, "bader_charges_e": {"Cu98": -0.05, "Cu102": 0.2, "Ni109": 0.49, "O129": -1.17, "N133": -1.02}, "moments_muB": {"cell": 1.2, "Cu98": 0.01, "Cu102": 0.0, "Ni109": 1.04, "O129": 0.0, "N133": 0.0}, "work_function_eV": 3.16, "dipole_e_Å": 1.46}], "notes_on_the_results": {"doubts": ["At the path's start Ni109–N133 parted already. No saddle was located for that, and one may lie higher."]}}], "rates": {"about": "Rates are by transition-state theory, from each named method's energies on r²SCAN+rVV10's structures, with a value for each temperature. The spread is the range of the methods' logarithms. rev-vdW-DF2 and optB88-vdW are close kin, so their agreement shows little. Gases are ideal, with their translation, rigid rotation, symmetry number and spin. Calculated vibrations are r²SCAN+rVV10's harmonic ones, of the whole molecule and of the surface's light atoms that it engages. A small imaginary one counts as real, and any under 50 cm⁻¹ is raised to that. Every site is taken to cover 0.2 nm², to match the calculated one, to ignore its neighbours and to trap each molecule that strikes it while it's empty. Desorption follows from that by detailed balance. “At once” marks a constant over kT/h, about 10¹³ s⁻¹, where this theory fails and no spread is given. A reaction's rate is how fast an unreacted site is converted for good, if that were its only reaction. A product can fall back until its by-product leaves, or until a further step uses it up, which is assumed to take a second. Only the time that a site spends unreacted is counted, so a rate can exceed that step's. An H atom that splits off an arriving molecule on a metal is assumed not to return. The rate includes the wait for a molecule, so it can't exceed the collisions, and methods that all reach that limit may still differ on the barrier. Tunnelling, other conformers and a weakly bound molecule's free gliding are left out, so the spread isn't the whole error. These are single steps on an ideal face, and not rates of growth.", "celsius": [150, 250, 350, 450], "gas_pressure_Pa": 10, "log10_collisions_with_a_site_per_second": [4.2, 4.2, 4.1, 4.1], "the_whole_molecule": {"vibrations": "calculated", "entropy_of_adsorption_J_per_mol_K_at_250_C_and_1_bar": -185, "desorption": {"log10_prefactor_per_second_at_250_C": 17.6, "log10_rate_constant_per_second": {"r²SCAN+rVV10": [-7.7, -2.8, 0.4, 2.8], "rev-vdW-DF2": [1.8, 4.8, 6.9, 8.3], "optB88-vdW": [-1.4, 2.3, 4.7, 6.4], "spread": [9.5, 7.6, 6.5, 5.5]}}, "log10_share_of_sites_taken_if_it_did_not_react": {"r²SCAN+rVV10": [0.0, 0.0, 0.0, 0.0], "rev-vdW-DF2": [0.0, -0.8, -2.7, -4.2], "optB88-vdW": [0.0, 0.0, -0.7, -2.4], "spread": [0.0, 0.8, 2.7, 4.2]}}, "reactions": [{"equation": "Ni(dmap)₂ → C₁₀H₂₃N₂NiO₂* + H*, by C–H scission", "note": "By r²SCAN+rVV10 at 150 °C its H could return within a second, so its rate holds only if that H is carried off.", "vibrations": "calculated", "over_its_transition_state_from_the_bound_molecule": {"log10_prefactor_per_second_at_250_C": 14.0, "log10_rate_constant_per_second": {"rev-vdW-DF2": [7.1], "optB88-vdW": [6.1, 7.6, 8.6, 9.4]}}, "log10_reverse_rate_constant_per_second": {"rev-vdW-DF2": [10.7, 10.9], "optB88-vdW": [9.4, 10.0, 10.6]}, "log10_chance_that_a_colliding_molecule_reacts_before_it_leaves": {"r²SCAN+rVV10": [0.0, 0.0, 0.0, 0.0], "rev-vdW-DF2": [0.0, 0.0, 0.0, 0.0], "optB88-vdW": [0.0, 0.0, 0.0, 0.0], "spread": [0.0, 0.0, 0.0, 0.0]}, "log10_rate_per_site_per_second_if_it_were_the_only_reaction": {"r²SCAN+rVV10": [4.1, 4.1, 4.1], "rev-vdW-DF2": [4.2, 4.2, 4.1, 4.1], "optB88-vdW": [4.2, 4.2, 4.1, 4.1]}}, {"equation": "Ni(dmap)₂ → Ni(dmap)* + dmap*", "note": "By r²SCAN+rVV10 at 150 °C its product mostly falls back, so its rate rests on the assumed further step, and would be higher if that is quicker, as when its parts move apart on the metal or one of them desorbs.", "vibrations": "calculated", "over_its_transition_state_from_the_bound_molecule": {"log10_prefactor_per_second_at_250_C": 12.9, "log10_rate_constant_per_second": {"rev-vdW-DF2": [8.0, 8.9, 9.6, 10.0], "optB88-vdW": [7.8, 8.8, 9.4]}}, "log10_rate_per_site_per_second_if_it_were_the_only_reaction": {"r²SCAN+rVV10": [1.6, 1.3, 1.2, 1.0], "rev-vdW-DF2": [1.3, 0.3, -1.8, -3.4], "optB88-vdW": [0.9, 0.8, 0.0, -1.7], "spread": [0.7, 1.0, 3.0, 4.4]}}]}, "notes_on_the_results": {"doubts": ["The lowest pose, at -2.20 eV in r²SCAN+rVV10, has one of the molecule's own bonds open. It isn't taken as the bound molecule, as a reaction's path opens such a bond on its way. That can be easy, and a molecule that settles in that pose is held more firmly, and may face higher barriers, than is given."]}, "run_times": ["placing of the adsorbate's starts, by geometry alone: 8 s on 4 vCPUs (AMD EPYC).", "relaxations with a learned potential, and not DFT, 2 runs (147 atoms): 1 to 50 s each on one shared H100.", "anneals by molecular dynamics, and relaxations with a learned potential, and not DFT, 5 runs (147 atoms): 20 to 85 s each on one shared H100.", "search for poses with the learned potential PET-MAD-S 1.6.0 and D3 (147 atoms): 1,841 s on 16 vCPUs (Intel Xeon).", "r²SCAN+rVV10 relaxation, with the learned potential PET-MAD choosing the steps, 8 runs (108 to 147 atoms): 88 to 745 s each on 32 vCPUs (AMD EPYC, Intel Xeon).", "r²SCAN+rVV10 single point, with a search for lower electronic states, 23 runs (108 to 147 atoms): 611 to 6,186 s each on 32 vCPUs (AMD EPYC, Intel Xeon).", "r²SCAN+rVV10 relaxation of a molecule in the DFT code, with the learned potential PET-MAD choosing the steps (39 atoms): 140 s on 16 vCPUs (Intel Xeon).", "r²SCAN+rVV10 single point of a molecule in the DFT code, with a search for lower electronic states (39 atoms): 70 s on 16 vCPUs (AMD EPYC).", "r²SCAN+rVV10 relaxation, with the learned potential PET-MAD choosing the steps, 14 runs (147 atoms): 893 to 2,957 s each on 60 vCPUs (AMD EPYC, Intel Xeon).", "r²SCAN+rVV10 single point, with a search for lower electronic states, 18 runs (147 atoms): 531 to 1,573 s each on 60 vCPUs (AMD EPYC, Intel Xeon).", "search for the step's paths with the learned potential PET-MAD and D3(BJ), 2 runs (147 atoms): 3,660 to 6,267 s each on 16 vCPUs (AMD EPYC, Intel Xeon).", "r²SCAN+rVV10 search for saddles and their ends in the DFT code, with the learned potential PET-MAD choosing the steps, 10 runs (147 atoms): 1,333 to 24,287 s each on 32 vCPUs (AMD EPYC, Intel Xeon).", "r²SCAN+rVV10 search for saddles and their ends in the DFT code, with the learned potential PET-MAD choosing the steps, 5 runs (147 atoms): 11,595 to 54,056 s each on 60 vCPUs (AMD EPYC).", "rev-vdW-DF2 single point, with a search for lower electronic states, 3 runs (147 atoms): 506 to 1,543 s each on 60 vCPUs (AMD EPYC).", "optB88-vdW single point, with a search for lower electronic states, 3 runs (147 atoms): 463 to 704 s each on 60 vCPUs (AMD EPYC, Intel Xeon).", "RPBE single point, with a search for lower electronic states, 3 runs (147 atoms): 473 to 717 s each on 60 vCPUs (AMD EPYC).", "rev-vdW-DF2 single point of a molecule in the DFT code, with a search for lower electronic states (39 atoms): 187 s on 16 vCPUs (Intel Xeon).", "optB88-vdW single point of a molecule in the DFT code, with a search for lower electronic states (39 atoms): 113 s on 16 vCPUs (Intel Xeon).", "RPBE single point of a molecule in the DFT code, with a search for lower electronic states (39 atoms): 53 s on 16 vCPUs (Intel Xeon).", "rev-vdW-DF2 single point, with a search for lower electronic states (108 atoms): 302 s on 32 vCPUs (AMD EPYC).", "optB88-vdW single point, with a search for lower electronic states (108 atoms): 625 s on 32 vCPUs (Intel Xeon).", "RPBE single point, with a search for lower electronic states (108 atoms): 303 s on 32 vCPUs (AMD EPYC).", "rev-vdW-DF2 single points on 3 structures in the DFT code, with a search for lower electronic states, 3 runs (147 atoms): 1,199 to 2,278 s each on 60 vCPUs (AMD EPYC).", "optB88-vdW single points on 3 structures in the DFT code, with a search for lower electronic states, 3 runs (147 atoms): 1,225 to 2,252 s each on 60 vCPUs (AMD EPYC).", "RPBE single points on 3 structures in the DFT code, with a search for lower electronic states, 3 runs (147 atoms): 1,208 to 2,215 s each on 60 vCPUs (AMD EPYC).", "r²SCAN+rVV10 search near a path's top in the DFT code, with the learned potential PET-MAD choosing the steps (147 atoms): 2,828 s on 60 vCPUs (AMD EPYC).", "rev-vdW-DF2 single points on 4 structures in the DFT code, with a search for lower electronic states (147 atoms): 2,401 s on 60 vCPUs (AMD EPYC).", "optB88-vdW single points on 4 structures in the DFT code, with a search for lower electronic states (147 atoms): 1,904 s on 60 vCPUs (AMD EPYC).", "RPBE single points on 4 structures in the DFT code, with a search for lower electronic states (147 atoms): 2,277 s on 60 vCPUs (AMD EPYC).", "r²SCAN+rVV10 force constants by finite differences in the DFT code, 12 runs (147 atoms): 6,917 to 17,187 s each on 60 vCPUs (AMD EPYC, Intel Xeon).", "r²SCAN+rVV10 force constants by finite differences in the DFT code (39 atoms): 4,755 s on 16 vCPUs (Intel Xeon).", "r²SCAN+rVV10 force constants by finite differences in the DFT code, 3 runs (147 atoms): 4,642 to 4,983 s each on 32 vCPUs (AMD EPYC)."]}